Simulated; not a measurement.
{"fragment": "Hf(CH3NCH2)(N(CH3)2)", "formula": "HfC4H11N2", "face": "HfSi(210)", "about": "Part of a network of reactions for the thermal atomic layer deposition of HfSi on itself. The slab was cut from the crystal at rev-vdW-DF2's lattice (a = 6.878, b = 3.778, c = 5.234 Å), and is 6.0 Å thick, with its lowest 42% of atoms held and Si outermost. In rev-vdW-DF2 it had the lowest surface energy of 39 endings of 9 low-index faces that aren't polar, each in its smallest cell, at chemical potentials midway between those of the film's equilibria with its two neighbouring solids. In rev-vdW-DF2's tests of this slab with Cl, CO and an adatom, a finer k-mesh than the energies' moved an energy of adsorption by up to 0.004 eV (0.2%), a wider cell (where the site was the same) by 0.009 eV (0.5%), and more held layers by 0.07 eV (4.1%), where the percentages are of those energies' mean size.", "method": "Plane-wave PAW DFT. rev-vdW-DF2 made the structures and vibrations, from starts that learned potentials proposed, and r²SCAN+rVV10, optB88-vdW and RPBE are single points on those structures. optB88-vdW is close kin to rev-vdW-DF2, so their agreement shows little, and RPBE has no dispersion, so it binds large fragments too weakly. A star marks what is adsorbed. Each fragment is alone in its cell on a clean face, where a film that grows is crowded and rough. Energies are electronic, with no zero-point energy unless they say so. The slab is Hf24Si24, with its lowest 20 atoms held, in a cell of 1.07 nm² by 25 Å, with a dipole correction. Its k-mesh is 2×2 shifted for structures and 3×3 for energies, which are extrapolated from a Gaussian smearing of 0.2 eV. Each energy had a search for lower electronic states. rev-vdW-DF2's also tested for a magnet, and the other methods have spin only where it found one. Free molecules and solids were relaxed in rev-vdW-DF2 too, in cells and meshes of their own, and each method has one cutoff for them and the slab. Atoms count as bonded within 1.22 times the sum of their covalent radii plus 0.1 Å, and hollows of different stacking aren't told apart. Wavenumbers are with the slab held still, so by the reduced mass the stretch of a bond to one of its atoms is too low, by up to about half where that atom is much the lighter.", "search": "The learned potential PET-MAD relaxed 112 starts, which were made by docking it at random sites. It then tried 96 changes to the lowest. Another learned potential relaxed 144 more starts. DFT relaxed 5 of the proposed structures.", "known_errors": ["Against 9 binding energies of H, O and small molecules on Ru, Rh and Ir, derived from measurements, the mean absolute error was 0.33 eV (29% of the mean size) in rev-vdW-DF2, 0.49 (43%) in r²SCAN+rVV10, 0.33 (29%) in optB88-vdW and 0.29 (25%) in RPBE. In rev-vdW-DF2, all of them were too strong. RPBE's error is mostly that of NH₃ and two alkanes, which it binds too weakly or not at all. In rev-vdW-DF2, 7 differences between them of over 0.2 eV (0.61 on average) were 25% off, and 100% had the right sign. So rev-vdW-DF2 missed our pass mark (0.2 eV and 25%, with differences under 50% off and 85% right in sign). Trends between faces are barely tested. No measured case had a halogen, a precursor or a large ligand, or was on Mo or a compound.", "In all 26 whole reactions that were checked against tabulated enthalpies (of metal halides, carbonyls and RuO₄), all four methods put the way from the gaseous precursor to the film too far uphill, by a mean 1.6 to 1.9 eV a molecule (47% to 57% of the mean size). Their spread doesn't show this error, and how it's shared among the steps is unknown.", "A random 75 early fragments were searched again, about three times as hard and from another seed. In rev-vdW-DF2 that found a state over 0.1 eV lower (3% of a mean formation energy) in 6 of them, by at most 0.8 eV. The larger ones among them had had about 50 to 65 starts on PET-MAD, where later ones have 112."], "formation_energy_eV": {"reaction": "Hf(solid) + 4 CH4(g) + 2 NH3(g) → Hf(CH3NCH2)(N(CH3)2)* + 5.5 H2(g)", "rev-vdW-DF2": 1.61, "r²SCAN+rVV10": 1.93, "optB88-vdW": 1.43, "RPBE": 3.8, "range": "2.37 eV, 108% of their mean size (0.50 eV without RPBE)", "signs": "agree"}, "in_rev-vdW-DF2": {"bonded": "Hf to 4 Hf and 2 Si; N to 1 Hf (×2)", "bonds_to_the_slab_Å": {"Hf1–Si(s)": [2.58, 2.68], "Hf1–Hf(s)": [3.18, 3.24, 3.58, 3.76], "N5–Hf(s)": [2.23], "N14–Hf(s)": [2.37]}, "own_bonds_Å": {"Hf1–C2": 2.22, "Hf1–N5": 2.23, "C2–N5": 1.47, "N5–C6": 1.47, "Hf1–N14": 2.17, "C10–N14": 1.47, "Hf1–C15": 2.68, "N14–C15": 1.47}, "bader_charge_e": -0.03, "bader_charges_e": {"Hf1": 1.68, "C2": -0.13, "N5": -1.22, "C6": 0.31, "C10": 0.31, "N14": -1.21, "C15": 0.26}, "work_function_eV": {"clean": 4.4, "with_it": 3.44}, "d_band_centre_of_the_bonded_atoms_when_clean_eV": 1.42, "largest_move_of_a_slab_atom_Å": 0.31, "wavenumbers_cm-1": "62 67 80 85 124 137 146 169 194 200 206 236 244 266 274 335 364 443 473 482 503 824 871 958 1033 1038 1053 1088 1107 1109 1112 1174 1195 1365 1378 1387 1402 1408 1425 1426 1442 1445 1466 2722 2863 2872 2876 2920 2921 2926 2927 2985 2993 2999", "poses_and_their_eV_above_it_on_the_structures_mesh": [["Hf to 4 Hf and 2 Si; N to 1 Hf (×2)", 0.0], ["Hf to 4 Hf and 2 Si; C to 1 Hf; H to 1 Hf; N to 1 Hf", 0.0], ["Hf to 4 Hf and 2 Si; N to 1 Hf (×2)", 0.05], ["Hf to 4 Hf and 2 Si; C to 1 Hf; N to 1 Hf", 0.11]], "structure_Å": "Hf1 0.00 0.00 1.56; C2 -1.52 1.22 2.63; H3 -2.56 1.33 2.30; H4 -1.45 1.24 3.73; N5 -0.56 2.12 1.99; C6 0.20 2.93 2.97; H7 -0.42 3.77 3.32; H8 0.47 2.32 3.85; H9 1.11 3.33 2.52; C10 1.55 -2.66 2.80; H11 2.57 -3.08 2.91; H12 1.13 -2.52 3.82; H13 0.93 -3.39 2.27; N14 1.59 -1.39 2.06; C15 2.35 -0.38 2.80; H16 2.16 0.65 2.38; H17 3.44 -0.49 2.69; H18 2.09 -0.37 3.88; Si(s) 0.06 0.22 -1.01; Hf(s) -2.62 0.23 -0.86; Hf(s) 2.49 1.41 -0.88; Hf(s) 1.87 -1.83 -0.25; Hf(s) -0.51 2.70 -0.16; Si(s) -0.92 -1.96 -0.02"}, "run_times": ["a search for a fragment's poses with the learned potential PET-MAD (66 atoms): 529 s on 16 vCPUs (Intel Xeon).", "relaxations with a learned potential, and not DFT (66 atoms): 28 s on one shared H100.", "rev-vdW-DF2 relaxation of a slab, 6 runs (48 to 66 atoms): 69 to 403 s each on 16 vCPUs (AMD EPYC, Intel Xeon).", "rev-vdW-DF2 single point on a slab, with a search for lower electronic states, 4 runs (48 to 66 atoms): 46 to 469 s each on 16 vCPUs (AMD EPYC, Intel Xeon).", "r²SCAN+rVV10 single point on a slab, with a search for lower electronic states, 2 runs (48 to 66 atoms): 94 to 170 s each on 16 vCPUs (AMD EPYC).", "optB88-vdW single point on a slab, with a search for lower electronic states, 2 runs (48 to 66 atoms): 45 to 55 s each on 16 vCPUs (AMD EPYC, Intel Xeon).", "RPBE single point on a slab, with a search for lower electronic states, 2 runs (48 to 66 atoms): 33 to 84 s each on 16 vCPUs (AMD EPYC, Intel Xeon).", "rev-vdW-DF2 force constants of an adsorbate by finite differences in the DFT code, 3 runs (66 atoms): 304 to 603 s each on 16 vCPUs (AMD EPYC)."]}